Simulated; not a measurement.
{"formula": "GeVO4", "space_group": "Cmmm", "property": "band gap", "method": {"name": "HSE06, without phonons or spin–orbit coupling", "program": "dft", "known_error": "In our tests on seven magnetic oxides of Ti or V, HSE06's gap was 0.9 to 2.2 eV wider than the measured one."}, "notes": ["Whether the gap is direct is judged in the zone of the magnetic cell, which is twice as large as the crystal's primitive cell and folds its bands.", "Excitations within a partly filled d shell can absorb light far below this gap.", "The remaining notes are on the crystal's structure and ground state.", "r²SCAN+U can choose the wrong magnetic order, or give one to a crystal that really has none.", "A U can give moments to a compound with one d electron that really has none, as it does the metal SrVO₃, and VO₂, whose ions really pair."], "structure": {"cell": {"a": 6.27, "b": 6.276, "c": 2.913}, "sites": [["Ge", "2a", 0, 0, 0], ["V", "2c", 0.5, 0, 0.5], ["O", "4g", 0.2986, 0, 0], ["O", "4j", 0, 0.1958, 0.5]], "relaxed_in": "r²SCAN+U (U = 1 eV on V)", "starting_structure": "a calculated one from the Open Quantum Materials Database"}, "values": {"band_gap_eV": 2.97, "gap_type": "indirect", "least_direct_gap_eV": 3.0, "sizes_of_the_largest_moments_within_atomic_spheres_μB": {"V": 0.79}}, "ground_state": {"method": "r²SCAN+U", "program": "dft", "energy_above_hull_meV_per_atom": 4, "band_gap_eV": 1.35, "magnetic_order": "antiferromagnetic"}, "run_times": {"this_property": ["HSE06 single point with band energies (12 atoms, 4×4×4 k-mesh, bands at 3 k-points, spin-polarised): 72 s on 16 vCPUs (AMD EPYC)."]}}